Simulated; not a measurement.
{"formula": "Fe5B2", "space_group": "Cmmm", "property": "surface energy and work function", "of": {"face": "(0 0 1)", "terminations": ["3 Fe, with Fe2B2 at 1.43 Å beneath it as cut", "Fe2B2, with 3 Fe at 1.43 Å beneath it as cut"]}, "method": {"name": "r²SCAN on a slab", "program": "dft", "known_error": "In our r²SCAN tests on four faces of Fe and Ni, work functions were 0.25 to 1.0 eV too low, and Fe's mean surface energy matched measurement; other magnets' are untested."}, "notes": ["The slab was started in the crystal's magnetic order, and no other was tried at the face.", "The surface stress is rough: in our test on one face of a metal, it went from 0.8 to 1.9 N/m with the mesh and the thickness.", "The moments are sizes, for each element's outermost atoms, however deep those lie. Each is within a sphere whose radius is about 0.4 of its atom's shortest bond, so a change in that bond at the face changes the value by that alone.", "The cut breaks 54.7 Fe–Fe (2.48 to 2.86 Å) and 25.2 Fe–B (2.14 to 2.19 Å) bonds per nm², for the two new faces together.", "The slab's two sides differ, so its energy and stress are their means, and any pair of numbers is in the order of the terminations.", "The slab is bare and stoichiometric. A learned potential (PET-OMat) chose its cut and starting positions, from which r²SCAN relaxed it, with its middle held. A reconstruction may have been missed, and no other thickness was tried.", "The remaining notes are on the crystal's structure and ground state.", "r²SCAN puts the magnetic metals Cr, Fe and Co too low in energy beside many of their compounds, so one that has been made can seem unstable, most of all where that element is among its competing phases.", "r²SCAN can give a metal moments that are too large, or that the real one lacks, and can choose the wrong order."], "values": {"mean_surface_energy_J_per_m2": 2.99, "work_function_eV": [4.03, 4.21], "mean_tensile_surface_stress_averaged_over_directions_N_per_m": 1.7, "outer_atoms_move_out_from_slab_middle_A": [{"Fe": -0.03}, {"Fe": -0.1, "B": 0.03}], "moment_within_spheres_of_topmost_atoms_μB": [{"Fe": {"least": 2.78, "greatest": 3.22}}, {"Fe": 2.96}], "their_moment_within_spheres_in_the_crystal_μB": [{"Fe": {"least": 2.1, "greatest": 2.84}}, {"Fe": 2.81}]}, "structure": {"cell": {"a": 2.9, "b": 16.402, "c": 2.862}, "sites": [["Fe", "2a", 0, 0, 0], ["Fe", "4i", 0, 0.1797, 0], ["Fe", "4j", 0, 0.4138, 0.5], ["B", "4j", 0, 0.2805, 0.5]], "relaxed_in": "r²SCAN", "starting_structure": "a calculated one from the Alexandria database", "slab": {"atoms": 28, "thickness_A": 11.4, "surface_cell": {"a": 2.9, "b": 8.33, "gamma": 80.0}}}, "ground_state": {"method": "r²SCAN", "program": "dft", "energy_above_hull_meV_per_atom": 21, "magnetic_order": "ferromagnetic"}, "notes_on_the_results": {"notes": ["Another cut of this face gives 2.93 J/m²."]}, "run_times": {"this_property": ["The learned potential PET-OMat, first guess at the structure, which DFT may not use (7 atoms): 8 s on 4 vCPUs (Intel Xeon).", "The learned potential PET-OMat, screening and relaxations of candidate slabs, 3 runs (at most 96 atoms): from 28 s (1 face) to 2.9 min (14 faces) on 16 vCPUs (AMD EPYC), summing to 4.1 min.", "r²SCAN relaxation in a fixed cell (42 atoms, 45 k-points, spin-polarised, cell with vacuum, 5 steps): 78 s on 16 vCPUs (AMD EPYC).", "r²SCAN relaxation in a fixed cell (14 atoms, 169 k-points, spin-polarised, cell with vacuum, 5 steps): 56 s on 4 vCPUs (Intel Xeon 6975P-C).", "r²SCAN single point (42 atoms, 98 k-points, spin-polarised, cell with vacuum): 3.2 min on 16 vCPUs (AMD EPYC).", "r²SCAN single point, 3 runs (spin-polarised): from 53 s (7 atoms, 2,888 k-points) to 2.6 min (7 atoms, 3,234 k-points) on 4 vCPUs, summing to 5.2 min.", "r²SCAN relaxation in a fixed cell, 2 runs (spin-polarised, cell with vacuum): 68 s (28 atoms, 65 k-points, 5 steps) and 3.5 min (56 atoms, 39 k-points, 6 steps) on 16 vCPUs.", "r²SCAN single point, 4 runs (spin-polarised): from 31 s (7 atoms, 3,059 k-points) to 3.1 min (56 atoms, 76 k-points, cell with vacuum) on 16 vCPUs (Intel Xeon), summing to 7.5 min.", "Together these used 5.9 vCPU-hours.", "These runs were for 4 cuts of its faces together."]}}